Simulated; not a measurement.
{"formula": "Ce2NpTaN6", "space_group": "P2_1/c", "property": "electric field gradients and quadrupole couplings", "method": {"name": "r²SCAN", "program": "dft", "known_error": "In our tests on 74 crystals, none a known magnet or with a U, 83 quadrupole couplings lay typically 10% from the measured ones, but small ones can be far off, and in four salts with nearly degenerate d orbitals Fe's Mössbauer splittings were mostly 1.6 to 3 times too large."}, "notes": ["The gradients are for atoms at rest. Vzz is the tensor's principal value of largest size. A coupling is the size of eQVzz/h, for the isotope's tabulated quadrupole moment Q (Stone, IAEA, INDC(NDS)-0833, 2021). A site's number counts its element's sites in the structure's order.", "Spin–orbit coupling is left out, which can move the gradients at and beside Ce, Np and Ta. In our tests it moved some heavy elements' by next to nothing, and Bi's in Bi₂Se₃ by over half.", "The gradients are those of the magnetic state, whose order, uneven filling of the orbitals or slight distortion can give a site a gradient or an asymmetry that the structure's symmetry forbids. Where it makes a site's atoms differ, the largest is given. An NQR line leaves out the hyperfine field of that order, which would split it.", "The remaining notes are on the crystal's structure and ground state.", "r²SCAN leaves the 4f electron of trivalent Ce at the Fermi level, which can make an insulator a metal. A partly filled 4f shell has several states in r²SCAN, and a calculation can end in one that is up to 0.1 eV per atom above the lowest.", "A partly filled 5f shell has several states in r²SCAN, and a calculation can end in one that is up to 0.1 eV per atom above the lowest, with another gap and another ranking of the magnetic orders. In our tests, r²SCAN's volumes for metals with moments on uranium, plutonium or americium ran from 6% too small to 15% too large.", "The ground state's moments on neptunium are the spins alone, without the orbital moments that spin–orbit coupling brings. The real moments on neptunium, and their order, may be quite different, and in many such metals they vanish.", "DFT can miss strong correlation in the 5f bands of neptunium, so the real states at the Fermi level may be quite different.", "r²SCAN can give a metal moments that are too large, or that the real one lacks, and can choose the wrong order."], "caution": "Some of these results are doubtful; see the notes after them.", "structure": {"cell": {"a": 5.724, "b": 5.791, "c": 9.953, "beta": 125.04}, "sites": [["Ce", "4e", 0.2581, 0.0429, 0.7495], ["Np", "2a", 0, 0, 0], ["Ta", "2d", 0.5, 0, 0.5], ["N", "4e", 0.1509, 0.0296, 0.255], ["N", "4e", 0.2645, 0.6996, 0.0553], ["N", "4e", 0.3526, 0.2032, 0.0535]], "relaxed_in": "r²SCAN", "starting_structure": "a calculated one from the Alexandria database"}, "values": {"sites": {"Ce": {"Vzz_1e21_V_per_m2": null}, "Np": {"Vzz_1e21_V_per_m2": null}, "Ta": {"Vzz_1e21_V_per_m2": 10.5, "asymmetry": 0.91, "isotope": "181Ta", "quadrupole_coupling_size_MHz": 802, "highest_NQR_line_MHz": 157}, "N1": {"Vzz_1e21_V_per_m2": 1.16, "asymmetry": 0.8, "Vzz_axis": "along b", "isotope": "14N", "quadrupole_coupling_size_MHz": 0.573, "highest_NQR_line_MHz": 0.544}, "N2": {"Vzz_1e21_V_per_m2": 1.75, "asymmetry": 0.76, "Vzz_axis": "at 88° to its shortest bond (to Ta)", "isotope": "14N", "quadrupole_coupling_size_MHz": 0.867, "highest_NQR_line_MHz": 0.816}, "N3": {"Vzz_1e21_V_per_m2": 1.56, "asymmetry": 0.48, "Vzz_axis": "at 86° to its shortest bond (to Ta)", "isotope": "14N", "quadrupole_coupling_size_MHz": 0.773, "highest_NQR_line_MHz": 0.672}}}, "ground_state": {"method": "r²SCAN", "program": "dft", "energy_above_hull_meV_per_atom": 32, "magnetic_order": "ferromagnetic"}, "notes_on_the_results": {"notes": ["In 10²¹ V/m², Vzz comes out as −13.7 (asymmetry 0.17) at Ce and +14.1 (asymmetry 0.28) at Np. That isn't given as a value, since the f shell may be partly filled, and this calculation can't be relied on for which of its orbitals are filled.", "By Löwdin's projections, N1's p orbital along the axis of Vzz holds 1.34 electrons, and the two across it 1.35 each on average; N2's p orbital along the axis of Vzz holds 1.33 electrons, and the two across it 1.36 each on average; N3's p orbital along the axis of Vzz holds 1.33 electrons, and the two across it 1.35 each on average. These counts move charge from anions to cations, so they compare only between sites with like neighbours, and to about 0.03 electron. In our tests an imbalance of under 0.2 electron followed the gradient poorly.", "At Ta, a coarser mesh of k-points may change the gradient by up to a quarter, or by 0.04 × 10²¹ V/m² where it is small.", "Where the asymmetry is near 1, Vzz's sign and axis say little."]}, "run_times": {"this_property": ["r²SCAN single point with electric field gradients, 2 runs (20 atoms, spin-polarised): 3.0 min (350 k-points) and 7.3 min (672 k-points) on 16 vCPUs (Intel Xeon).", "r²SCAN single point (20 atoms, 336 k-points, spin-polarised): 4.0 min on 16 vCPUs (Intel Xeon).", "Together these used 3.8 vCPU-hours."]}}